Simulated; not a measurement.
{"formula": "NaSmSiO4", "space_group": "Pnma", "property": "relaxed structure and formation energy", "method": {"name": "r²SCAN", "program": "our DFT code", "known_error": "On compounds of trivalent lanthanides with 4f in the core in our tests, it missed measured volumes by 1.5% and five formation enthalpies by 0.1 eV per atom on average. Its competing phases and elements may have used any of our builds. Put on one zero, their energies agreed within 0.13 meV per atom in nine of ten, but about one magnetic run in fifty ended in another state."}, "notes": ["A learned potential took the relaxation's first steps, and DFT finished it. No distortion of lower symmetry was looked for, except any that an order of spins or orbitals brings, so the crystal may be unstable against one.", "The hull is built from a list of measured and predicted phases of these elements, in the same method. Most of those were relaxed by a learned potential and then loosely by DFT, which in a few left the potential's cell as it was.", "A label such as O1 counts that element's sites, in the structure's order.", "Sm is calculated as trivalent, with its 4f electrons held in the core, so their moment and levels are left out. Its PAW file is pslibrary's, regenerated with an added f projector that was set by agreement with VASP.", "Holding 4f in the core leaves false steps in formation energy from one lanthanide to the next. In our tests against measurement, and relative to La₂O₃, the sesquioxides in plain r²SCAN are bound too weakly by 0.4 eV for each Pr, 0.25 for Nd and 0.1 for Sm, and too strongly by up to 0.1 for Tb to Er and 0.2 for Tm. Gd's and Lu's, with 4f in the valence, are 0.15 and 0.2 too weak on that scale. The steps are smaller in alloys. The energy above the hull mostly cancels these steps. A frozen 4f shell overstates the lanthanides' contraction. In our r²SCAN tests against measured cells, insulators' volumes were typically 2% too large with Pr or Nd and 1 to 2% too small with Dy to Tm, against 0.5% too large with Y, La or Lu. Sm's empty 4f level may really lie below the conduction band, and narrow the gap.", "The gap in r²SCAN is usually too narrow, unless a real 4f level lies inside it."], "values": {"formation_energy_eV_per_atom": -3.171, "energy_above_hull_meV_per_atom": 0, "band_gap_eV": 4.73, "gap_is_direct": false, "least_direct_gap_eV": 4.91, "density_g_per_cm3": 4.58, "volume_Å3_per_atom": 13.74, "magnetic_order_without_4f_moments": "none", "dimensions_of_bonding": 3, "is_polar": false, "nearest_neighbours_Å": {"Si–O": 1.61, "Sm–O": 2.28, "Na–O": 2.37}, "neighbours": {"Na": "6 O (2 at 2.37, 2 at 2.45 and 2 at 2.47 Å)", "Sm": "6 O at 2.28 to 2.39 Å", "Si": "4 O (1 at 1.61, 1 at 1.62 and 2 at 1.66 Å) [SiO₄ tetrahedron, angles 100 to 115°]", "O1": "1 Si at 1.62 Å, 1 Sm at 2.28 Å and 2 Na at 2.37 Å", "O2": "1 Si at 1.61 Å, 1 Sm at 2.35 Å and 2 Na at 2.45 Å", "O3": "1 Si at 1.66 Å, 2 Sm at 2.32 and 2.39 Å and 1 Na at 2.47 Å"}, "shortest_distances_of_other_pairs_Å": {"Na–Si": 2.98, "Sm–Si": 3.08, "Na–Na": 3.28, "Na–Sm": 3.59}, "lowest_mixture_of_other_formulas": [{"formula": "Sm2SiO5", "space_group": "P2_1/c", "share_of_atoms": 0.571, "formation_energy_eV_per_atom": -3.604, "structure_is_from": "the Materials Project"}, {"formula": "Na2SiO3", "space_group": "Cmc2_1", "share_of_atoms": 0.429, "formation_energy_eV_per_atom": -2.555, "structure_is_from": "the Materials Project"}], "energy_above_that_mixture_meV_per_atom": -17}, "structure": {"cell": {"a": 11.357, "b": 6.555, "c": 5.169}, "sites": [["Na", "4a", 0, 0, 0], ["Sm", "4c", 0.2184, 0.25, 0.5051], ["Si", "4c", 0.4025, 0.25, 0.0683], ["O", "4c", 0.0363, 0.25, 0.3217], ["O", "4c", 0.3909, 0.25, 0.7574], ["O", "8d", 0.168, 0.5554, 0.7042]], "relaxed_in": "r²SCAN", "before_relaxation": {"source": "a guess, made by putting other elements into another crystal's structure, and relaxing or resizing it with learned potentials", "space_group": "Pnma", "cell": {"a": 11.348, "b": 6.534, "c": 5.193}, "sites": [["Na", "4a", 0, 0, 0], ["Sm", "4c", 0.2186, 0.25, 0.4996], ["Si", "4c", 0.4008, 0.25, 0.0638], ["O", "4c", 0.0351, 0.25, 0.327], ["O", "4c", 0.3886, 0.25, 0.7549], ["O", "8d", 0.1699, 0.5547, 0.6993]]}}, "notes_on_the_results": {"notes": ["Through its 6 O, Na shares edges with 2 Na, 2 Sm and 2 Si, and corners with 4 Sm and 2 Si. Through its 6 O, Sm shares edges with 2 Na and 1 Si, and corners with 4 Na, 4 Sm (Sm–O–Sm 128°) and 4 Si. Through its 4 O, Si shares edges with 2 Na and 1 Sm, and corners with 2 Na and 4 Sm.", "The formation energy is relative to bcc Na, rhombohedral Sm, diamond Si and O₂ molecules.", "Learned potentials relaxed some other structures of this formula and put them higher, and DFT didn't calculate them, so one may still be lower. The nearest is in space group I4/m, and is estimated to lie about 25 meV per atom higher.", "The relaxed crystal is itself among the listed phases, one built by analogy with a form of NaYSiO₄.", "No moments survive from a start with parallel spins.", "The band gap is indirect, from the zone-boundary point k = (0.5, 0, 0.5) to Γ. The least direct gap lies at Γ. Here k is in the reciprocal axes of the conventional cell."]}, "run_times": {"relaxation_and_ground_state": ["The learned potential PET-OMat, first guess at the structure, which DFT may not use (28 atoms): 11 s on 4 vCPUs (AMD EPYC).", "Our DFT code, r²SCAN single point (28 atoms, 24 k-points, spin-polarised): 37 s on 4 vCPUs (Intel Xeon).", "Our DFT code, r²SCAN single point (28 atoms, 108 k-points): 14 s on 16 vCPUs (Intel Xeon).", "Our DFT code, r²SCAN relaxation (28 atoms, 24 k-points, 5 steps): 9 s on 16 vCPUs (Intel Xeon).", "Our DFT code, r²SCAN single point with band energies (28 atoms, 24 k-points, bands at 55 k-points): 12 s on 16 vCPUs (Intel Xeon).", "Our DFT code, r²SCAN single point with band energies (28 atoms, 24 k-points, bands at 15 k-points): 30 s on 4 vCPUs (Intel Xeon).", "Together these used 15 vCPU-minutes."]}}